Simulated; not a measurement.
{"formula": "ScZr4Pd5", "space_group": "P4/mmm", "property": "orbital make-up of the electronic states", "method": {"name": "r²SCAN, with Löwdin's projections of the states", "program": "our DFT code", "known_error": "In our tests on 61 crystals, our DFT code and VASP agreed within 0.05 eV on a centre and 1 point on a share nine times in ten, but another choice of orbitals often changes a share by 10 to 60% of itself, and typically moves a centre by 0.1 eV, or by 0.3 for an early metal's d and 0.7 for a metal's p."}, "notes": ["Our DFT code projects the states on free atoms' orbitals, made orthogonal by Löwdin's method, and our own script averages over energy, so counts and shares are approximate.", "A shell's centre is the mean energy of the middle 80% of its filled states, over all its element's atoms, and its marks are the means around their 10% and 90% points. Its count includes its share of the bonds, so a formally empty shell has one too.", "Energies are from the Fermi level, and states are counted down to −12 eV, or −17 for Sc 3d and Zr 4d. A shell may have gaps between its marks, so its centre is a mean and needn't be a level. Weight in a distant band can pull a mark far out, and the centre too.", "Densities of states are of both spins, and are converged to about 5%, except beside narrow peaks and in dips. Those at the Fermi level are averaged over about 0.1 eV, so beside a steep edge they take in its tail.", "The rest of the states lies in shells that aren't named, such as most elements' outer s, or in no orbital, as between the atoms. Most metals' empty p shells aren't projected on, so their neighbours' counts and shares take in part of that weight.", "The d shell of Sc is wide enough to take in part of the neighbours' states, so its weight in the filled states and at the Fermi level can be too high."], "caution": "The crystal's structure or ground state is in some doubt; see the notes after the results.", "structure": {"cell": {"a": 3.253, "c": 17.407}, "sites": [["Sc", "1a", 0, 0, 0], ["Zr", "2g", 0, 0, 0.1972], ["Zr", "2g", 0, 0, 0.3992], ["Pd", "1d", 0.5, 0.5, 0.5], ["Pd", "2h", 0.5, 0.5, 0.0946], ["Pd", "2h", 0.5, 0.5, 0.2998]], "relaxed_in": "r²SCAN", "starting_structure": "a calculated one from the Alexandria database"}, "values": {"filled_shells": {"Sc 3d": {"electrons_per_atom": 1.7, "centre_eV": -2.5, "lower_mark_eV": -4.6, "upper_mark_eV": -0.3}, "Zr 4d": {"electrons_per_atom": 2.9, "centre_eV": -2.36, "lower_mark_eV": -4.8, "upper_mark_eV": -0.2}, "Pd 4d": {"electrons_per_atom": 9.2, "centre_eV": -3.8, "lower_mark_eV": -4.8, "upper_mark_eV": -2.4}}, "states_at_the_fermi_level_per_eV_per_atom": 0.88, "mean_states_per_eV_per_atom_in_ranges_from_the_fermi_level": {"−1.5 to 0 eV": 0.66, "−0.3 to 0 eV": 0.93, "0 to 0.3 eV": 0.9, "0 to 1.5 eV": 1.07}, "shares_at_the_fermi_level_percent": {"Zr 4d": 59, "Pd 4d": 16, "Sc 3d": 8, "the rest": 17}, "states_at_the_fermi_level_per_eV_per_atom_of_its_element": {"Sc 3d": 0.69, "Zr 4d": 1.29, "Pd 4d": 0.29}}, "ground_state": {"method": "r²SCAN", "program": "our DFT code", "energy_above_hull_meV_per_atom": 83, "magnetic_order": "antiferromagnetic", "kind_of_order_is_decided_in_this_method": false}, "notes_on_the_results": {"notes": ["Within 1.5 eV of the Fermi level the density of states, per eV and atom and averaged over about 0.1 eV, is highest (1.30) at +0.80 eV. Within 1.5 eV of the Fermi level it is lowest (0.37) at −1.10 eV.", "The remaining notes are on the crystal's structure and ground state.", "The magnetic order is undecided, since the lowest states are too close to rank with confidence. DFT often gives a metal weak moments that the real one lacks, so this one's may not be real."]}, "run_times": {"this_property": ["Our DFT code, r²SCAN single point with density of states (10 atoms, 363 k-points, 1,600-point k-mesh for the density of states, spin-polarised): 94 s on 16 vCPUs (AMD EPYC)."]}}